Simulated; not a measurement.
{"title": "Cl₂ breaking the Ge–Si back bond of (*Si)₂(*SiH)GeH, on Si₀.₅Ge₀.₅(100)-(2×1), with one H on each dimer atom, at site 3", "sort": "cleavage of a back bond", "process": "chemical etching, by neutral molecules or atoms in a vacuum, with no ions, light or solvent", "equation": "(*Si)₂(*SiH)GeH + Cl₂(g) → (*Si)(*SiH)GeHCl + *SiCl", "notation": "A star marks an atom that is bound to the rest of the solid, a dot a dangling bond, and (g) one molecule or atom in the gas.", "surface": "Si₀.₅Ge₀.₅(100)-(2×1), with one H on each dimer atom.", "molecules": ["Cl₂, chlorine"], "series": [{"series": "A molecule breaks one of a surface atom's bonds (the proton's relay: none; the surface: Si₀.₅Ge₀.₅(100)-(2×1), with one H on each dimer atom; the site: 3; the bond: to *Si (a back bond); the atom's end groups: H; the atom's bonds to the solid: 3)", "what_changes": "the etchant", "here": "Cl₂"}, {"series": "A molecule breaks one of a surface atom's bonds (the etchant: Cl₂; the proton's relay: none; the surface: Si₀.₅Ge₀.₅(100)-(2×1), with one H on each dimer atom; the site: 3; the atom's end groups: H; the atom's bonds to the solid: 3; the kind of bond: one to the solid)", "what_changes": "the bond", "here": "to *Si (a back bond)"}, {"series": "A molecule breaks one of a surface atom's bonds (the etchant: Cl₂; the proton's relay: none; the atom's end groups: H; the atom's bonds to the solid: 3; the kind of bond: one to the solid)", "what_changes": "the surface and its site, and where an atom has unlike bonds the one that breaks", "here": "Si₀.₅Ge₀.₅(100)-(2×1), with one H on each dimer atom; site 3; (*Si)₂(*SiH)GeH; bond to *Si (a back bond)"}], "method": {"slab": "The slab was cut from the bulk crystal, with 7 atomic layers and an H-capped back. The lowest 2 layers and their H are held. For this record DFT relaxed all but the 32 held atoms of the slab's 80 (Ge₂₈Si₂₈H₂₄), in a periodic cell of 11.07 by 11.07 Å at 90° (1.22 nm²) that is 27.5 Å high.", "dft": "Plane-wave PAW DFT, with a cutoff of 510 eV (around which the plane waves fade out), a 2×2 mesh of k-points shifted from Γ by 0.5 and 0.5 of a step, Gaussian smearing of 0.01 eV and a dipole correction. Each gas is one molecule in a box, at the same cutoff. Structures were converged on r²SCAN+rVV10's own forces, to 0.03 eV/Å unless a doubt says otherwise, by our optimiser, in which a learned potential only chooses the next point. Each energy is then a single point with a search for lower electronic states, magnetic ones included. The values in HSE06-D3(BJ), rev-vdW-DF2 and RPBE are such single points on r²SCAN+rVV10's structures, and not those methods' own minima or saddles. RPBE has no dispersion term, so can put a state that dispersion binds, as it does a large adsorbed molecule, far too high.", "search": "Paths were searched with the potential PET-MAD (PET-MAD-S 1.6, learned from r²SCAN without spin), with D3(BJ) added. From 2 choices of reacting atoms it relaxed 101 poses with the bonds half made, tried to climb from 7 of them to saddles, and drove the bonds from 26 other starts, and found 3 paths, repeats included. One of the lowest paths was then tried in DFT. Each saddle has a negative curvature in DFT, and was followed down on both sides. A lower path, or another reaction altogether, may exist. Any barrier between the gas and the path's start wasn't searched for in DFT. Beside those counts, a second search from 29 new starts, with another learned potential, offered DFT no further path. Paths that begin after some other reaction were refused. That was so for 4 of the first search's tries, so another reaction may come first. The lowest product was also sought by a second search, from new starts. Products with no other broken bond were also sought from every side of the bond. A further try sought open lines along which to lead the etchant to the bond, but none looked promising in PET-MAD, so DFT followed none.", "zero_point_terms": "They are harmonic, from the vibrations of 12 atoms at and around the reacting bonds, with all the others held.", "warnings": "The optimiser's points go through the program's interface for dynamics, which can warn of a trajectory's energy whenever the search jumps to an unrelated structure. A real change of electronic state at a given structure shows against its single point, and is then listed as a doubt."}, "known_errors": ["Where 17 saddles from the same search were set against experiments, mostly for small molecules on silicon and metals, r²SCAN+rVV10's energy from the gas was off by 0.38 eV on average (70% of their mean size), and too low in 16. Against seven measured activation energies of eliminations from silanes, halodisilanes and germanes in the gas, r²SCAN+rVV10 with zero-point terms was off by 0.18 eV on average (8%), and missed our mark on the changes between like reactions (0.28 eV off, or about 100% of their mean size). On those molecules ωB97M-V (7%) and CCSD(T) (5%) met our marks. The highest step of one atom's removal didn't predict the measured activation energies of eight whole etches of Si and SiO₂, and missed our mark. Three of those, all by halogens or their atoms, had a stage for which no path to a stable product was found, and the other five were off by 0.8 eV on average (about 80%).", "In a random 44 steps with a whole barrier, a harder search from another seed moved that by a mean 0.04 eV (3%), and lowered no highest saddle by over 0.05 eV, but in two it found only a barrier 0.3 or 0.5 eV (5 or 48%) higher. Of eight with a partial or stray path, it lowered one by 1.05 eV (75% of those barriers' mean). Of 11 with no barrier, it gave a saddle in one. ", "Energies are electronic ones, extrapolated to no smearing, with no zero-point, thermal or entropy terms and no spin–orbit coupling. They hold for this slab and coverage, and the slab's size wasn't varied for this case."], "doubts": ["In this step both of the molecule's halves form new bonds. A step in which one atom is taken and the rest escapes as a radical wasn't searched, and may be easier.", "The alloy is one random arrangement, with each layer half Ge and every dimer Si–Ge, whereas Ge gathers at a real face.", "Some of these results are doubtful; see the notes after them."], "reacting_bonds": {"mechanism_searched": "The reacting Ge atom gains Cl, and the Si atom from which it parts gains Cl.", "site_and_mechanism": "directly", "bonds_to_form": ["Ge50–Cl81", "Si47–Cl82"], "bonds_to_break": ["Cl81–Cl82", "Ge50–Si47"]}, "outcome": "The path reached no stable product. The atoms had to be dragged into the product's bonding, and fell out of it when they were let go. Any saddle among the states only leads to an intermediate on the way. The etchant first binds elsewhere (Si53–Cl81), so the path includes its moves there and back. But a separate search did find a product that holds, to which no path is given.", "values": [{"quantity": "barrier", "definition": "The path reached no stable product, so the barrier is unknown.", "eV": null}, {"quantity": "adsorption energy", "definition": "The energy of the path's start less that of the reactants apart. It's negative where the gas binds, before it reacts. Only places near the reacting sites were searched.", "eV": {"r²SCAN+rVV10": -0.3, "HSE06-D3(BJ)": -0.3, "rev-vdW-DF2": -0.33, "RPBE": 0.07}, "agreement": "The slab's 3 methods with dispersion agree on the sign, and span 0.03 eV, or 10% of r²SCAN+rVV10's value. RPBE, without dispersion, has the opposite sign to r²SCAN+rVV10.", "zero_point_term_to_add_eV": {"r²SCAN+rVV10": 0.02}}, {"quantity": "reaction energy to the lowest product found", "definition": "The same equation's energy, to the lowest product of a separate search over sites and conformers, which a learned potential proposed and DFT relaxed. No path to that product was calculated. Its route or site: directly. In it Si42 is bonded to Cl82, Si34, Si49 and Si37; Ge50 is bonded to H74, Cl81, Si53 and Si47; Cl81 is bonded to Ge50; Cl82 is bonded to Si42.", "eV": {"r²SCAN+rVV10": -1.98, "HSE06-D3(BJ)": -1.93, "rev-vdW-DF2": -1.85, "RPBE": -1.11}, "agreement": "The slab's 3 methods with dispersion agree on the sign, and span 0.13 eV, or 7% of r²SCAN+rVV10's value. RPBE, without dispersion, has the same sign as r²SCAN+rVV10."}], "notes": ["No rate is given, since the barrier or the vibrations that were calculated don't support one."], "states": {"about": "All of these are r²SCAN+rVV10's, unless a key names another method. An atom's number is its place in the cell, and a bonded neighbour is any atom within about 1.3 times the sum of the covalent radii, which at a saddle can be a mere contact. Energies count from the surface before the step, with any arriving gas far away. An imaginary wavenumber is from DFT's curvature along a direction that the optimiser's model gave, so its size is a lower limit. Stiff vibrations are the harmonic ones above 1300 cm⁻¹, of the atoms around the reacting bonds alone. Bader's charges are left out where their basins were doubtful, and on a slab with covalent bonds between like atoms, where their signs can mislead. Löwdin's are on another scale, and are too positive by the electrons that their orbitals miss, as their mean shows. Atoms' moments are Hirshfeld's. A slab's gap and edges are those of the whole thin slab at its k-points, surface states and underside included, so they aren't the material's own. Those points omit Γ, so they can overstate even the slab's gap, and serve only to compare states. Where a molecule has no bound empty level, its LUMO is a state of its box. The dipole is the whole cell's, and is positive where its positive end is on top.", "in_order": [{"state": "the surface before the step", "is": "a minimum", "lengths_Å": {"Ge50–Si47": 2.4}, "stiff_vibrations_per_cm": [2062, 2158, 2161], "bonded_neighbours_Å": {"Si47": "Si55 2.35, Ge38 2.38, Ge50 2.40, Ge39 2.41", "Ge50": "H74 1.54, Si47 2.40, Si42 2.41, Si53 2.44"}, "loewdin_charges_e": {"Si47": 0.09, "Ge50": 0.02, "mean of all atoms": 0.03}, "gap_eV": {"r²SCAN+rVV10": 1.68, "HSE06-D3(BJ)": 2.07}, "band_edges_from_the_vacuum_eV": {"r²SCAN+rVV10": {"highest_filled": -5.06, "lowest_empty": -3.38}, "HSE06-D3(BJ)": {"highest_filled": -5.27, "lowest_empty": -3.2}}, "dipole_e_Å": 0.01}, {"state": "the arriving gas", "is": "a molecule of Cl₂", "lengths_Å": {"Cl81–Cl82": 1.99}, "bonded_neighbours_Å": {"Cl81": "Cl82 1.99", "Cl82": "Cl81 1.99"}, "loewdin_charges_e": {"Cl81": 0.05, "Cl82": 0.05, "mean of all atoms": 0.05}, "homo_lumo_gap_eV": {"r²SCAN+rVV10": 3.47, "HSE06-D3(BJ)": 4.75}}, {"state": "the path's start", "is": "a minimum", "energy_eV": -0.3, "lengths_Å": {"Ge50–Cl81": 4.26, "Si47–Cl82": 4.51, "Cl81–Cl82": 2.06, "Ge50–Si47": 2.4}, "stiff_vibrations_per_cm": [2087, 2164, 2187], "bonded_neighbours_Å": {"Si47": "Si55 2.35, Ge38 2.38, Ge50 2.40, Ge39 2.41", "Ge50": "H74 1.53, Si47 2.40, Si42 2.41, Si53 2.44", "Cl81": "Cl82 2.06", "Cl82": "Cl81 2.06"}, "loewdin_charges_e": {"Si47": 0.1, "Ge50": 0.03, "Cl81": -0.05, "Cl82": 0.02, "mean of all atoms": 0.03}, "gap_eV": {"r²SCAN+rVV10": 1.15, "HSE06-D3(BJ)": 1.73}, "dipole_e_Å": -0.19}, {"state": "intermediate 1", "is": "a minimum", "energy_eV": -0.28, "lengths_Å": {"Ge50–Cl81": 4.1, "Si47–Cl82": 3.54, "Cl81–Cl82": 2.05, "Ge50–Si47": 2.4}}, {"state": "saddle 1", "is": "a saddle", "energy_eV": -0.03, "lengths_Å": {"Ge50–Cl81": 3.4, "Si47–Cl82": 3.04, "Cl81–Cl82": 2.78, "Ge50–Si47": 2.4}, "angles_deg": {"Cl82–Cl81–Ge50": 71, "Si47–Ge50–Cl81": 79, "Cl81–Cl82–Si47": 81, "Ge50–Si47–Cl82": 82}, "imaginary_wavenumber_per_cm": 57, "stiff_vibrations_per_cm": [2139, 2182, 2235], "bonded_neighbours_Å": {"Si47": "Si55 2.36, Ge50 2.40, Ge38 2.41, Ge39 2.44", "Ge50": "H74 1.52, Si47 2.40, Si42 2.41, Si53 2.44", "Cl81": "none", "Cl82": "Ge44 2.33"}, "loewdin_charges_e": {"Si47": 0.17, "Ge50": 0.08, "Cl81": -0.45, "Cl82": -0.18, "mean of all atoms": 0.03}, "moments_muB": {"cell": 0.0, "Cl81": 0.18}, "gap_eV": {"r²SCAN+rVV10": 0.35, "HSE06-D3(BJ)": 0.69}, "dipole_e_Å": -0.9, "other_bonds_since_the_reactants": "Ge44–Cl82 formed"}, {"state": "intermediate 2", "is": "a minimum", "energy_eV": -1.94, "lengths_Å": {"Ge50–Cl81": 3.71, "Si47–Cl82": 2.31, "Cl81–Cl82": 5.88, "Ge50–Si47": 2.4}, "stiff_vibrations_per_cm": [1763, 2080, 2177], "bonded_neighbours_Å": {"Si47": "Cl82 2.31, Si55 2.36, Ge50 2.40, Ge39 2.43, Ge38 2.63", "Ge50": "H74 1.53, Si47 2.40, Si42 2.40, Si53 2.41", "Cl81": "Si53 2.06", "Cl82": "Si47 2.31"}, "loewdin_charges_e": {"Si47": 0.31, "Ge50": 0.02, "Cl81": -0.2, "Cl82": -0.39, "mean of all atoms": 0.03}, "gap_eV": {"r²SCAN+rVV10": 1.21, "HSE06-D3(BJ)": 1.58}, "dipole_e_Å": -0.2, "other_bonds_since_the_reactants": "Ge45–H77 and Si53–Cl81 formed, and Ge45–Si53 parted"}, {"state": "saddle 2", "is": "a saddle", "energy_eV": -0.42, "lengths_Å": {"Ge50–Cl81": 3.57, "Si47–Cl82": 2.17, "Cl81–Cl82": 5.79, "Ge50–Si47": 3.54}, "angles_deg": {"Cl82–Cl81–Ge50": 32, "Si47–Ge50–Cl81": 102, "Cl81–Cl82–Si47": 72, "Ge50–Si47–Cl82": 67}, "imaginary_wavenumber_per_cm": 114, "stiff_vibrations_per_cm": [1619, 2118, 2173], "bonded_neighbours_Å": {"Si47": "Cl82 2.17, Si55 2.35, Ge39 2.41, Ge38 2.48", "Ge50": "H74 1.52, Si53 2.30, Si42 2.37", "Cl81": "Si53 2.06", "Cl82": "Si47 2.17"}, "loewdin_charges_e": {"Si47": 0.34, "Ge50": -0.11, "Cl81": -0.21, "Cl82": -0.27, "mean of all atoms": 0.03}, "gap_eV": {"r²SCAN+rVV10": 0.92, "HSE06-D3(BJ)": 1.2}, "dipole_e_Å": -0.19, "other_bonds_since_the_reactants": "Ge45–H77 and Si53–Cl81 formed, and Ge45–Si53 parted"}, {"state": "intermediate 3", "is": "a minimum", "energy_eV": -0.62, "lengths_Å": {"Ge50–Cl81": 3.64, "Si47–Cl82": 2.1, "Cl81–Cl82": 5.78, "Ge50–Si47": 4.3}, "other_bonds_since_the_reactants": "Ge45–H77, Si49–Ge50 and Si53–Cl81 formed, and Ge45–Si53 parted"}, {"state": "the path's end", "is": "no minimum, but the point to which the atoms were dragged", "energy_eV": 0.04, "lengths_Å": {"Ge50–Cl81": 2.77, "Si47–Cl82": 2.1, "Cl81–Cl82": 5.22, "Ge50–Si47": 4.3}, "other_bonds_since_the_reactants": "Ge45–H77 and Si53–Cl81 formed, and Ge45–Si53 parted"}]}, "structures": {"about": "Positions in Å of the reacting groups and the atoms that hold them, with the vacuum along +z. The minima and saddles are r²SCAN+rVV10's. The slab is periodic in its plane, so two bonded atoms may be printed a cell apart.", "the path's start": "Ge38 11.05 8.33 12.37; Ge39 8.35 11.05 12.64; Si42 6.99 6.84 13.84; Ge44 6.82 12.49 13.92; Si47 9.78 9.61 13.94; Ge50 8.79 7.78 15.13; Si53 10.53 6.05 15.14; Si55 11.59 10.59 15.09; H74 8.35 8.12 16.56; Cl81 8.93 10.49 18.40; Cl82 8.53 12.24 17.38", "saddle 1": "Ge38 11.01 8.37 12.40; Ge39 8.32 11.07 12.63; Si42 6.99 6.88 13.80; Ge44 7.00 12.33 14.38; Si47 9.74 9.64 14.01; Ge50 8.75 7.79 15.16; Si53 10.49 6.07 15.16; Si55 11.57 10.65 15.12; H74 8.19 8.05 16.55; Cl81 9.74 9.71 17.79; Cl82 8.18 11.24 16.07", "saddle 2": "Ge38 10.89 8.36 12.52; Ge39 8.36 11.10 12.60; Si42 7.03 6.83 13.91; Ge44 6.82 12.52 13.88; Si47 9.67 9.78 14.14; Ge50 8.57 6.80 15.71; Si53 10.80 6.29 15.41; Si55 11.64 10.63 15.11; H74 8.38 7.64 16.97; Cl81 11.59 5.58 17.19; Cl82 8.32 10.16 15.80"}, "notes_on_the_results": {"doubts": ["By intermediate 2, Ge45–Si53 parted too. The equation doesn't show that, and the energies include it."]}, "run_times": ["search for the step's paths with the learned potential PET-MAD and D3(BJ) (82 atoms): 3,192 s on 16 vCPUs (Intel Xeon).", "starts for a second search with the learned potential PET-MAD and D3(BJ) (82 atoms): 158 s on 8 vCPUs (Intel Xeon).", "searches for saddles and their ends with a learned potential, and not DFT (82 atoms): 186 s on one shared H100.", "r²SCAN+rVV10 relaxation, with the learned potential PET-MAD choosing the steps, 8 runs (80 to 82 atoms): 43 to 272 s each on 16 vCPUs (AMD EPYC, Intel Xeon).", "r²SCAN+rVV10 single point, with a search for lower electronic states, 15 runs (80 to 82 atoms): 68 to 1,092 s each on 16 vCPUs (AMD EPYC, AMD EPYC 9755, Intel Xeon).", "r²SCAN+rVV10 relaxation of a molecule in the DFT code, with the learned potential PET-MAD choosing the steps (2 atoms): 10 s on 8 vCPUs (AMD EPYC).", "r²SCAN+rVV10 single point of a molecule in the DFT code, with a search for lower electronic states (2 atoms): 13 s on 8 vCPUs (AMD EPYC).", "r²SCAN+rVV10 search for saddles and their ends in the DFT code, with the learned potential PET-MAD choosing the steps (82 atoms): 21,875 s on 16 vCPUs (Intel Xeon).", "search for the lowest product with the learned potential PET-MAD and D3(BJ) (82 atoms): 249 s on 16 vCPUs (AMD EPYC).", "first guesses at the step's saddles with the learned potential PET-MAD and D3(BJ) (82 atoms): 330 s on 16 vCPUs (AMD EPYC).", "relaxations with a learned potential, and not DFT (82 atoms): 48 s on one shared H100.", "checks of the proposed structures with the learned potential PET-MAD and D3(BJ) (82 atoms): 26 s on 8 vCPUs (AMD EPYC).", "rev-vdW-DF2 single point, with a search for lower electronic states, 2 runs (80 to 82 atoms): 89 to 190 s each on 16 vCPUs (AMD EPYC, Intel Xeon).", "RPBE single point, with a search for lower electronic states, 2 runs (80 to 82 atoms): 61 to 97 s each on 16 vCPUs (Intel Xeon).", "HSE06-D3(BJ) single point, with a search for lower electronic states (82 atoms): 448 s on 16 vCPUs (AMD EPYC).", "ωB97M-V single point, with a search for lower electronic states (82 atoms): 1,659 s on 16 vCPUs (AMD EPYC).", "rev-vdW-DF2 single point of a molecule in the DFT code, with a search for lower electronic states (2 atoms): 9 s on 8 vCPUs (AMD EPYC).", "RPBE single point of a molecule in the DFT code, with a search for lower electronic states (2 atoms): 5 s on 8 vCPUs (AMD EPYC).", "HSE06-D3(BJ) single point of a molecule in the DFT code, with a search for lower electronic states (2 atoms): 9 s on 8 vCPUs (AMD EPYC).", "HSE06-D3(BJ) single point, with a search for lower electronic states (80 atoms): 20 s on one H100.", "rev-vdW-DF2 single points on 4 structures in the DFT code, with a search for lower electronic states (82 atoms): 539 s on 16 vCPUs (Intel Xeon).", "RPBE single points on 4 structures in the DFT code, with a search for lower electronic states (82 atoms): 374 s on 16 vCPUs (Intel Xeon).", "HSE06-D3(BJ) single points on 4 structures in the DFT code, with a search for lower electronic states (82 atoms): 1,733 s on 16 vCPUs (AMD EPYC).", "r²SCAN+rVV10 force constants by finite differences in the DFT code (2 atoms): 23 s on 8 vCPUs (AMD EPYC).", "r²SCAN+rVV10 force constants by finite differences in the DFT code, 5 runs (80 to 82 atoms): 761 to 2,432 s each on 16 vCPUs (AMD EPYC, Intel Xeon).", "search for open lines to the bond with the learned potential PET-MAD and D3(BJ) (82 atoms): 469 s on 16 vCPUs (AMD EPYC).", "search for an intact product with the learned potential PET-MAD and D3(BJ) (82 atoms): 355 s on 16 vCPUs (AMD EPYC)."]}